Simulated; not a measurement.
{"formula": "RbPbNpCl6", "space_group": "P-31c", "property": "relaxed structure and formation energy", "method": {"name": "r²SCAN+rVV10", "program": "dft", "known_error": "On compounds of Pa to Cm in our tests, with or without rVV10, it missed over 50 measured formation enthalpies by 0.07 to 0.08 eV per atom and 147 volumes by 2.2% on average."}, "notes": ["A learned potential took the relaxation's first steps, and DFT finished it. No distortion of lower symmetry was looked for, except any that an order of spins or orbitals brings, so the crystal may be unstable against one.", "The values with spin–orbit coupling rest on a further run, with no atom moved and the spins started along c. All the others leave it out. With Pa to Cm we haven't tested the coupling's effect on the formation energy against measurement, and it can differ much between functionals and between programs.", "The hull is built from a list of measured and predicted phases of these elements, in the same method. Most of those were relaxed by a learned potential and then loosely by DFT, which in a few left the potential's cell as it was.", "In our tests the cohesive energies of Th to Cm missed by up to 1 eV per atom.", "Without spin–orbit coupling, which lowers free atoms of Tl, Pb, Bi and Po, the cohesive energy is too high.", "The formation energy is relative to bcc Rb, fcc Pb, α-Np and Cl₂ molecules.", "Our list of phases has no other structure of this formula, so none was compared.", "A partly filled 5f shell has several states in r²SCAN, and a calculation can end in one that is up to 0.1 eV per atom above the lowest, with another gap and another ranking of the magnetic orders.", "The moments on neptunium are the spins alone, without the orbital moment, which opposes the spin and is usually as large or larger. The real moments on neptunium, and their order, may be quite different, or they may vanish.", "Neptunium has no stable isotope, so this crystal is radioactive.", "With spin–orbit coupling a gap in r²SCAN+rVV10 is usually too narrow, so it needn't be nearer the real one than the gap without.", "r²SCAN+rVV10 can choose the wrong magnetic order, or give one to a crystal that really has none."], "caution": "Some of these results are doubtful; see the notes after them.", "structure": {"cell": {"a": 7.394, "c": 13.201}, "sites": [["Rb", "2b", 0, 0, 0], ["Pb", "2c", "1/3", "2/3", 0.25], ["Np", "2d", "2/3", "1/3", 0.25], ["Cl", "12i", 0.0144, 0.3804, 0.63]], "relaxed_in": "r²SCAN+rVV10", "before_relaxation": {"source": "a calculated one from the Alexandria database", "space_group": "P-31c", "cell": {"a": 7.486, "c": 13.965}, "sites": [["Rb", "2b", 0, 0, 0], ["Pb", "2c", "1/3", "2/3", 0.25], ["Np", "2d", "2/3", "1/3", 0.25], ["Cl", "12i", 0.0176, 0.3775, 0.6394]]}}, "values": {"formation_energy_eV_per_atom": -2.057, "energy_above_hull_meV_per_atom": 89, "cohesive_energy_eV_per_atom": 3.91, "band_gap_eV": 1.9, "gap_is_direct": true, "least_direct_gap_eV": 1.9, "density_g_per_cm3": 3.95, "volume_Å3_per_atom": 34.72, "magnetic_order": "ferromagnetic", "kind_of_order_is_decided_in_this_method": false, "net_moment_μB_per_formula_unit": 4.0, "formation_energy_with_spin_orbit_eV_per_atom": -1.996, "band_gap_with_spin_orbit_eV": 1.67, "dimensions_of_bonding": 3, "is_polar": false, "nearest_neighbours_Å": {"Np–Cl": 2.75, "Pb–Cl": 2.89, "Rb–Cl": 3.25}, "neighbours": {"Rb": "6 Cl at 3.25 Å [RbCl₆ octahedron, angles 85 to 95°]", "Pb": "6 Cl at 2.89 Å [PbCl₆ octahedron, angles 79 to 96°]", "Np": "6 Cl at 2.75 Å [NpCl₆ octahedron, angles 84 to 96°]", "Cl": "1 Np at 2.75 Å, 1 Pb at 2.89 Å and 1 Rb at 3.25 Å"}, "lowest_mixture_of_other_formulas": [{"formula": "RbPb2Cl5", "space_group": "P2_1/c", "share_of_atoms": 0.444, "formation_energy_eV_per_atom": -1.698, "structure_is_by_analogy": true}, {"formula": "NpCl3", "space_group": "P6_3/m", "share_of_atoms": 0.333, "formation_energy_eV_per_atom": -2.533, "structure_is_from": "the Materials Project"}, {"formula": "Rb2NpCl5", "space_group": "Pnma", "share_of_atoms": 0.222, "formation_energy_eV_per_atom": -2.46, "structure_is_by_analogy": true}], "energy_above_that_mixture_meV_per_atom": 89}, "notes_on_the_results": {"notes": ["Through its 6 Cl, Pb shares edges with 3 Np. Through its 6 Cl, Np shares edges with 3 Pb. That count leaves out Rb.", "The magnetic order is undecided, since the lowest states are too close to rank with confidence. The spins lie 7.4 Å or more apart and hardly couple, so they would be paramagnetic at all but the lowest temperatures.", "The band gap is direct, at Γ. Both edges of the gap belong to the majority spin. r²SCAN puts the filled 5f levels of neptunium too high and the empty ones too low, so the real gap may be much wider than r²SCAN's, as it was by 1.5 to 2 eV in our tests of three dioxides.", "A run with spin–orbit coupling can settle in several states, so it was started both afresh and from the saved density of a run without the coupling. The start from the density gives the values with the coupling, since it ended 377 meV per Np atom below the fresh start, which had a gap of 0.44 eV. These starts can't rule out a still lower state. Each run that read the density was on the DFT code, and its time includes a repeat of the run that saved it."]}, "run_times": {"relaxation_and_ground_state": ["The learned potential PET-OMat, first guess at the structure, which DFT may not use (18 atoms): 10 s on 4 vCPUs (AMD EPYC).", "r²SCAN+rVV10 single point, 4 runs (18 atoms, spin-polarised): from 84 s (12 k-points, light settings) to 2.0 min (18 k-points) on 4 vCPUs (Intel Xeon), summing to 7.0 min.", "r²SCAN+rVV10 single point, 7 runs (spin-polarised): from 29 s (18 atoms, 32 k-points, light settings) to 77 s (18 atoms, 75 k-points) on 16 vCPUs, summing to 5.8 min.", "r²SCAN+rVV10 relaxation (18 atoms, 18 k-points, spin-polarised, 12 steps): 5.4 min on 16 vCPUs (Intel Xeon).", "r²SCAN+rVV10 single point with band energies, 3 runs (18 atoms, spin-polarised): from 28 s (75 k-points, bands at 9 k-points) to 77 s (75 k-points, bands at 26 k-points) on 16 vCPUs, summing to 2.7 min.", "r²SCAN+rVV10+SOC single point with band energies, 2 runs (18 atoms, 12 k-points): 3.4 min (bands at 13 k-points) and 4.7 min (with a search for the band edges over many further k-points) on 16 vCPUs.", "r²SCAN+rVV10+SOC single point with band energies, 2 runs (18 atoms, 12 k-points): 11 min (bands at 13 k-points) and 36 min (with a search for the band edges over many further k-points) on 4 vCPUs (Intel Xeon).", "Together these used 9.5 vCPU-hours."]}}